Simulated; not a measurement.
{"formula": "TaVMoO6", "space_group": "P-31c", "property": "electric field gradients and quadrupole couplings", "method": {"name": "r²SCAN+U (U = 1 eV on V and 2.7 eV on Mo)", "program": "dft", "known_error": "In our tests on 74 crystals, none a known magnet or with a U, 83 quadrupole couplings lay typically 10% from the measured ones, but small ones can be far off, and in four salts with nearly degenerate d orbitals Fe's Mössbauer splittings were mostly 1.6 to 3 times too large."}, "notes": ["The gradients are for atoms at rest. Vzz is the tensor's principal value of largest size. A coupling is the size of eQVzz/h, for the isotope's tabulated quadrupole moment Q (Stone, IAEA, INDC(NDS)-0833, 2021).", "Spin–orbit coupling is left out, which can move the gradients at and beside Ta. In our tests it moved some heavy elements' by next to nothing, and Bi's in Bi₂Se₃ by over half.", "The gradients are those of the magnetic state, whose order, uneven filling of the orbitals or slight distortion can give a site a gradient or an asymmetry that the structure's symmetry forbids. Where it makes a site's atoms differ, the largest is given. An NQR line leaves out the hyperfine field of that order, which would split it.", "The remaining notes are on the crystal's structure and ground state.", "r²SCAN+U can choose the wrong magnetic order, or give one to a crystal that really has none."], "caution": "Some of these results are doubtful; see the notes after them.", "structure": {"cell": {"a": 5.058, "c": 8.998}, "sites": [["Ta", "2c", "1/3", "2/3", 0.25], ["V", "2d", "2/3", "1/3", 0.25], ["Mo", "2b", 0, 0, 0], ["O", "12i", 0.0034, 0.335, 0.1311]], "relaxed_in": "r²SCAN+U (U = 1 eV on V and 2.7 eV on Mo)", "starting_structure": "a calculated one from the Alexandria database"}, "values": {"sites": {"Ta": {"Vzz_1e21_V_per_m2": 9.9, "asymmetry": 0.0, "isotope": "181Ta", "quadrupole_coupling_size_MHz": 759, "highest_NQR_line_MHz": 163}, "V": {"Vzz_1e21_V_per_m2": 7.71, "asymmetry": 0.0, "Vzz_axis": "along c", "isotope": "51V", "quadrupole_coupling_size_MHz": 9.69, "highest_NQR_line_MHz": 2.08}, "Mo": {"Vzz_1e21_V_per_m2": 14.3, "asymmetry": 0.0, "isotope": "95Mo", "quadrupole_coupling_size_MHz": 7.61, "highest_NQR_line_MHz": 2.28}, "O": {"Vzz_1e21_V_per_m2": 4.2, "asymmetry": 0.4, "isotope": "17O", "quadrupole_coupling_size_MHz": 2.6, "highest_NQR_line_MHz": 0.757}}}, "ground_state": {"method": "r²SCAN+U", "program": "dft", "energy_above_hull_meV_per_atom": 74, "magnetic_order": "ferromagnetic", "kind_of_order_is_decided_in_this_method": false}, "notes_on_the_results": {"notes": ["By Löwdin's projections, V's d orbitals hold 3.27 electrons, and dxy + dx²−y² − (dxz + dyz)/2 − dz² is +0.48, with z along the axis of Vzz. These counts move charge from anions to cations, so they compare only between sites with like neighbours, and to about 0.03 electron. A positive imbalance makes Vzz more positive, but uneven p orbitals, which aren't counted, often outweigh it.", "At Ta, Mo and O, a coarser mesh of k-points may change the gradient by up to a quarter, or by 0.04 × 10²¹ V/m² where it is small.", "The remaining notes are on the crystal's structure and ground state.", "The magnetic order is undecided, since the lowest states are too close to rank with confidence.", "The gap depends on the order: in r²SCAN+U and on the same k-points, another state, with opposed spins and no net moment, has a gap of 0.77 eV.", "The V and Mo ions lie on a symmetry axis and, by a rough count from the net moment, may have their d level partly filled, and no run started from a Jahn–Teller distortion that alternates from ion to ion. So r²SCAN+U could have missed a gap that needs such a distortion, or an order of the orbitals or charges.", "The electrons with a U may settle in several states, and this is the lowest that a search found in this cell.", "The crystal comes out as a metal with its U, which suits insulators: a U favours moments, and an order of charges or orbitals that would open a gap can be missed."]}, "run_times": {"this_property": ["r²SCAN+U single point with electric field gradients, 2 runs (18 atoms, spin-polarised): 22 s (600 k-points) and 37 s (1,183 k-points) on 16 vCPUs (AMD EPYC).", "r²SCAN+U single point (18 atoms, 768 k-points, spin-polarised): 42 s on 16 vCPUs (AMD EPYC).", "Together these used 27 vCPU-minutes."]}}